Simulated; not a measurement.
{"formula": "Y2Pd3Ge5", "space_group": "Ibam", "property": "Bader charges", "method": {"name": "r²SCAN, with Bader's analysis of the density", "program": "our DFT code", "known_error": "In our tests on over 100 crystals, our DFT code's and VASP's mean charges of an element differed by 0.01 e in the median, and by about 0.3 e at most, in perchlorates, where our DFT code's match a calculation with all the electrons."}, "notes": ["Sites are numbered by element in the order of the structure's list, and are given only where an element's atoms differ by 0.05 e or more.", "A Bader charge is not an oxidation state: in a salt it's usually smaller, and in an alloy it also counts how the atoms share the space.", "Our own script averages the atoms' charges, and gives any maximum of the density on a bond between two like atoms of a non-metal or metalloid to those atoms.", "Electrons between the atoms, as in an electride, count as an atom's unless the density has a maximum there."], "values": {"mean_charges_e": {"Y": 1.74, "Pd": -0.82, "Ge": -0.21}, "charges_of_unlike_sites_e": {"Pd1": -0.59, "Pd2": -0.93, "Ge1": -0.19, "Ge2": -0.12, "Ge3": -0.31}, "mean_basin_volumes_Å3": {"Y": 16.2, "Pd": 20.0, "Ge": 18.5}}, "structure": {"cell": {"a": 10.183, "b": 11.82, "c": 6.147}, "sites": [["Y", "8j", 0.2286, 0.3698, 0], ["Pd", "4a", 0, 0, 0.25], ["Pd", "8j", 0.1108, 0.6419, 0], ["Ge", "4b", 0.5, 0, 0.25], ["Ge", "8g", 0, 0.2236, 0.25], ["Ge", "8j", 0.1575, 0.1051, 0]], "relaxed_in": "r²SCAN", "starting_structure": "a calculated one from the Alexandria database"}, "ground_state": {"method": "r²SCAN", "program": "our DFT code", "energy_above_hull_meV_per_atom": 33, "magnetic_order": "none"}, "run_times": {"this_property": ["Our DFT code, r²SCAN single point with Bader charges (20 atoms, 288 k-points): 24 s on 16 vCPUs (Intel Xeon)."]}}